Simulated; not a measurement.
{"formula": "RbZnCl3", "space_group": "Cmc2_1", "property": "spin–orbit splittings at the band edges", "method": {"name": "r²SCAN with spin–orbit coupling", "program": "dft", "known_error": "In our tests on 11 semiconductors with no atom heavier than tellurium, r²SCAN's split-off energies were typically 5% under the measured ones (in Carrier and Wei, arXiv:cond-mat/0403409), while its gaps are usually too narrow, and its spin splittings have had only one test against measurement (Sakano et al., arXiv:1205.3005)."}, "notes": ["The bands, and so the gap, were made self-consistent with spin–orbit coupling, with no atom moved.", "The remaining notes are on the crystal's structure and ground state.", "The gap of a halide in r²SCAN+rVV10 is typically 25 to 35% too narrow, by our tests."], "caution": "Some of these results are doubtful; see the notes after them.", "values": {"r²SCAN_gap_without_the_coupling_eV": 5.04, "r²SCAN_gap_with_the_coupling_eV": 5.03, "valence_top_at": "Γ", "conduction_bottom_at": "Γ", "valence_spin_splitting_meV": 0, "valence_spin_splitting_coefficient_α_eV_Å": "under 0.05", "conduction_spin_splitting_meV": 0, "conduction_spin_splitting_coefficient_α_eV_Å": "under 0.05"}, "structure": {"cell": {"a": 7.265, "b": 12.688, "c": 5.943}, "sites": [["Rb", "4a", 0, 0.1362, 0], ["Zn", "4a", 0, 0.4282, 0.1207], ["Cl", "4a", 0, 0.3992, 0.5062], ["Cl", "8b", 0.2327, 0.1384, 0.5065]], "relaxed_in": "r²SCAN+rVV10", "starting_structure": "a calculated one from the Open Quantum Materials Database"}, "ground_state": {"method": "r²SCAN+rVV10", "program": "dft", "energy_above_hull_meV_per_atom": 5, "magnetic_order": "none"}, "notes_on_the_results": {"notes": ["Without the coupling, the valence edge at Γ has three levels within 113 meV. With it, the second pair of levels there lies 79 meV lower than the first, and the third 134 meV lower. The closest fit to one threefold level has a split-off energy of 61 meV. That doesn't count as a value, since without the coupling another level lies only 11 meV beyond them, and may be among those pairs.", "Without the coupling, the conduction edge isn't a threefold level that lies clear of the other bands, so it gets no split-off energy.", "Spins at the valence edge: the band's two branches lie within 1 meV of each other. Near Γ they have no splitting that is linear in k, or one with a coefficient under 0.05 eV Å. The fit gives about 0.020, which is too small to be resolved here.", "Spins at the conduction edge: the band's two branches lie within 1 meV of each other. Near Γ they have no splitting that is linear in k, or one with a coefficient under 0.05 eV Å. The fit gives about 0.007, which is too small to be resolved here.", "The remaining notes are on the crystal's structure and ground state.", "The crystal's relaxation moved far from the starting structure.", "The crystal's relaxation began in space group P2_1 with 10 atoms in the primitive cell, and ended within 0.03 Å of the higher symmetry of space group Cmc2_1."]}, "run_times": {"this_property": ["r²SCAN single point, 2 runs (10 atoms): 6 s (32 k-points) and 10 s (150 k-points) on 4 vCPUs.", "r²SCAN single point with band energies, 2 runs (10 atoms, 32 k-points): 6 s (bands at 5 k-points) and 17 s (bands at 87 k-points) on 4 vCPUs.", "r²SCAN+SOC single point with band energies (10 atoms, 32 k-points, with a search for the band edges over many further k-points): 75 s on 16 vCPUs (Intel Xeon).", "Together these used 23 vCPU-minutes."]}}